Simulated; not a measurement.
{"material": "Ni₂In₃ on InAs(110)", "family": "metallic compounds on III–V and II–VI semiconductors", "design": {"semiconductor": "InAs", "face": "(110)", "contact": "Ni2In3"}, "name": "Ni₂In₃ on InAs(110)", "semiconductor": "InAs", "semiconductor_face": "(110)", "contact": "Ni2In3", "contact_structure": "relaxed from COD 1538148", "contact_space_group": "P-3m1", "spin": "none, so any magnetic order is left out", "terminating_element": null, "segregated_element": null, "method": "Periodic cells of alternating semiconductor and contact, each with two interfaces and its own orientation of the contact, which takes the strain. The learned potential PET-MAD chose each cell's endings and arrangement. Our DFT code then relaxed all but the semiconductor's middle in r²SCAN (PAW, 480 eV). A barrier joins r²SCAN's Fermi level to the bulk's HSE06 band edges through the electrostatic potential in that middle, with spin–orbit coupling in the valence edge. It and the interface energy are means of the cell's two interfaces. The interface energy is against the bulk semiconductor and the strained contact, whose strain energy is the learned potential's, at the chemical potentials given, which are in the middle of any range that is left free, and against the pure element for any added atoms. That with no reservoir has each cell at the potentials that favour it least, of those that the two crystals allow. A relaxation has settled once its forces are under 0.12 eV/Å and the next step promises under 0.03 eV, or once they are under 0.35 eV/Å and two steps have gained under 0.03 eV.", "check_against_measurements": {"summary": "This method failed its comparison with measurements on such contacts. Against 47 published barriers of cleanly laid contacts on III–V crystals, nearly all pure metals and two on an antimony-covered face, it was 0.30 eV off (root mean square), and 0.19 eV too low on average. The difference between two contacts on one crystal was 0.22 eV off, which is worse than the 0.17 eV of predicting none, though the difference between two semiconductors under one metal did beat that. These compounds, the ordered alloys and interface energies are unchecked. So these values are this method's, and aren't known to be a real contact's.", "properties": {}}, "notes": ["with one cell, the barrier is that of the arrangement found, and another search could give a different one", "arsenic's chemical potential is against its layers as r²SCAN relaxed them, which lie much further apart than in grey arsenic", "every interface is clean and at 0 K; the search lets the outer 3 to 4 Å of each crystal mix, which for a reactive metal can take up most or all of the contact, as that may be only 11 Å thick", "the search is short and can miss the lowest arrangement, and the barriers have no image lowering or band bending", "the k-mesh is shifted to leave out the zone's centre, so states at a band's very edge aren't sampled; a negative barrier means that the Fermi level lies in the band, and its size is rough", "VASP supplied the band edges' small steps from the k-mesh to the true extrema, and the spin–orbit shift"], "caution": "Some of these results are doubtful; see the notes after them.", "electron_barrier_eV": -0.37, "hole_barrier_eV": 0.62, "hse06_band_gap_eV": 0.25, "interface_energy_J_per_m2": 0.78, "interface_energy_with_no_reservoir_J_per_m2": 0.82, "values_are": "means over the cells", "cells_without_a_result": 0, "barrier_standard_error_eV": 0.14, "barrier_standard_error_is": "from the 0.14 eV by which such a contact's cells usually scatter", "chemical_potentials_against_the_elements_eV": {"In": -0.19, "As": -0.59, "Ni": -0.28}, "cells": [{"contact_face": "(01-11)", "contact_strains_percent": [-1.5, -6.1], "area_angstrom2": 105.5, "formula": "As48In96Ni30", "electron_barrier_eV": -0.37, "hole_barrier_eV": 0.62, "interface_energy_J_per_m2": 0.78, "rough_electron_barriers_at_the_semiconductors_upper_and_lower_faces_from_the_field_in_its_middle_eV": [-0.44, -0.29], "k_mesh": [4, 2, 1], "largest_force_eV_per_angstrom": 0.036, "relaxation_settled": true, "thickest_mixed_layer_angstrom": 0.0, "contact_atoms": 78, "contact_atoms_over_3.6_angstrom_from_the_semiconductors": 52, "structure_from_the_learned_potential": {"lattice_angstrom": [[8.638, 0.0, 0.0], [0.0, 12.216, 0.0], [-2.177, -3.426, 38.838]], "species": ["In", "In", "In", "In", "Ni", "Ni", "Ni", "Ni", "In", "In", "In", "In", "In", "In", "In", "In", "Ni", "Ni", "Ni", "Ni", "In", "In", "In", "In", "In", "In", "In", "In", "As", "As", "As", "As", "As", "As", "As", "As", "In", "In", "In", "In", "In", "In", "In", "In", "As", "As", "As", "As", "In", "As", "In", "As", "In", "As", "In", "As", "In", "As", "In", "As", "In", "As", "In", "As", "In", "As", "In", "As", "In", "As", "In", "As", "In", "As", "In", "As", "In", "As", "In", "As", "In", "As", "In", "As", "In", "As", "In", "As", "In", "As", "In", "As", "In", "As", "In", "As", "As", "As", "As", "As", "In", "In", "In", "In", "In", "In", "In", "In", "As", "As", "As", "As", "As", "As", "As", "As", "In", "In", "In", "In", "Ni", "Ni", "In", "In", "In", "In", "In", "In", "In", "In", "Ni", "Ni", "Ni", "Ni", "In", "In", "In", "In", "Ni", "Ni", "Ni", "Ni", "In", "In", "In", "In", "In", "In", "In", "In", "Ni", "Ni", "Ni", "Ni", "In", "In", "In", "In", "Ni", "Ni", "Ni", "Ni", "In", "In", "In", "In", "In", "In", "In", "In", "Ni", "Ni", "Ni", "Ni"], "cartesian_positions_angstrom": [[3.359, 5.361, -16.884], [5.298, 11.469, -16.884], [7.678, 5.364, -16.882], [0.979, 11.472, -16.882], [3.104, 10.187, -16.164], [5.553, 4.078, -16.165], [7.422, 10.187, -16.164], [1.235, 4.078, -16.164], [0.922, 8.638, -15.803], [5.244, 8.637, -15.8], [7.73, 2.53, -15.802], [3.408, 2.53, -15.799], [1.497, 6.165, -14.559], [5.815, 6.164, -14.557], [7.159, 0.054, -14.556], [2.841, 0.054, -14.554], [3.641, 4.657, -14.362], [7.96, 4.657, -14.362], [5.015, 10.764, -14.359], [0.696, 10.764, -14.359], [2.928, 9.382, -13.578], [5.728, 3.279, -13.577], [7.248, 9.383, -13.577], [1.409, 3.28, -13.576], [0.351, 11.97, -12.063], [4.671, 11.969, -12.063], [8.306, 5.853, -12.062], [3.987, 5.853, -12.062], [2.012, 7.606, -11.826], [6.331, 7.606, -11.825], [2.33, 1.505, -11.824], [6.649, 1.505, -11.825], [4.292, 10.692, -9.762], [8.611, 10.692, -9.762], [0.045, 4.584, -9.755], [4.364, 4.584, -9.755], [6.448, 9.156, -9.663], [2.129, 9.156, -9.663], [6.524, 3.049, -9.66], [2.205, 3.049, -9.659], [8.636, 12.2, -7.571], [4.317, 12.2, -7.571], [4.327, 6.094, -7.568], [8.647, 6.094, -7.568], [6.487, 7.612, -7.54], [2.168, 7.612, -7.54], [2.16, 1.502, -7.539], [6.478, 1.502, -7.539], [2.16, 3.054, -5.399], [0.0, 10.689, -5.399], [2.16, 9.162, -5.399], [0.0, 4.581, -5.399], [6.478, 3.054, -5.399], [4.319, 10.689, -5.399], [6.478, 9.162, -5.399], [4.319, 4.581, -5.399], [4.319, 6.108, -3.239], [2.16, 1.527, -3.239], [4.319, 12.216, -3.239], [2.16, 7.635, -3.239], [0.0, 6.108, -3.239], [6.478, 1.527, -3.239], [0.0, 12.216, -3.239], [6.478, 7.635, -3.239], [6.478, 9.162, -1.08], [4.319, 4.581, -1.08], [6.478, 3.054, -1.08], [4.319, 10.689, -1.08], [2.16, 9.162, -1.08], [0.0, 4.581, -1.08], [2.16, 3.054, -1.08], [0.0, 10.689, -1.08], [0.0, 0.0, 1.08], [6.478, 7.635, 1.08], [0.0, 6.108, 1.08], [6.478, 1.527, 1.08], [4.319, 0.0, 1.08], [2.16, 7.635, 1.08], [4.319, 6.108, 1.08], [2.16, 1.527, 1.08], [2.16, 3.054, 3.239], [0.0, 10.689, 3.239], [2.16, 9.162, 3.239], [0.0, 4.581, 3.239], [6.478, 3.054, 3.239], [4.319, 10.689, 3.239], [6.478, 9.162, 3.239], [4.319, 4.581, 3.239], [4.319, 6.108, 5.399], [2.16, 1.527, 5.399], [4.319, 0.0, 5.399], [2.16, 7.635, 5.399], [0.0, 6.108, 5.399], [6.478, 1.527, 5.399], [0.0, 0.0, 5.399], [6.478, 7.635, 5.399], [8.562, 4.543, 7.515], [4.385, 10.651, 7.517], [4.252, 4.548, 7.535], [0.058, 10.656, 7.537], [2.252, 9.158, 7.556], [2.056, 3.05, 7.557], [6.57, 9.138, 7.583], [6.375, 3.029, 7.584], [0.299, 6.137, 9.54], [4.014, 0.032, 9.541], [4.621, 6.112, 9.591], [8.332, 12.222, 9.592], [2.469, 7.655, 9.734], [1.846, 1.552, 9.74], [6.76, 7.633, 9.781], [6.193, 1.526, 9.783], [5.141, 4.819, 11.85], [7.8, 10.928, 11.852], [0.818, 4.936, 11.865], [3.484, 11.046, 11.866], [7.535, 8.322, 12.285], [5.408, 2.215, 12.286], [2.766, 8.472, 12.292], [1.523, 2.361, 12.302], [3.382, 0.761, 13.245], [0.922, 6.868, 13.245], [7.269, 5.39, 13.369], [5.669, 11.494, 13.373], [3.151, 5.479, 13.374], [1.152, 11.587, 13.375], [5.301, 8.848, 14.393], [7.63, 2.742, 14.396], [3.312, 2.882, 14.674], [0.984, 8.99, 14.672], [5.44, 1.334, 14.89], [7.497, 7.442, 14.892], [1.151, 1.375, 14.9], [3.148, 7.482, 14.9], [5.331, 6.261, 15.679], [7.607, 0.154, 15.681], [1.023, 6.192, 15.717], [3.277, 0.085, 15.718], [7.492, 4.893, 16.092], [5.446, 11.001, 16.092], [1.078, 11.021, 16.171], [3.222, 4.912, 16.172], [1.01, 3.34, 16.565], [3.284, 9.448, 16.564], [5.465, 3.33, 16.575], [7.467, 9.439, 16.573], [1.108, 0.771, 17.816], [3.19, 6.879, 17.815], [5.424, 0.753, 17.797], [7.512, 6.862, 17.795], [3.235, 11.426, 18.187], [5.374, 5.324, 18.175], [7.564, 11.431, 18.175], [1.065, 5.318, 18.186], [5.393, 10.158, 18.763], [7.545, 4.051, 18.763], [1.066, 10.13, 18.738], [3.233, 4.022, 18.738], [1.082, 2.784, 19.408], [3.219, 8.892, 19.408], [5.407, 2.774, 19.407], [7.532, 8.882, 19.407], [3.279, 1.232, 19.795], [5.344, 7.343, 19.788], [7.59, 1.235, 19.789], [1.017, 7.34, 19.794], [3.256, 10.899, 20.974], [5.352, 4.793, 20.967], [7.584, 10.9, 20.968], [1.042, 4.792, 20.974], [5.337, 9.35, 21.35], [7.603, 3.242, 21.348], [1.019, 9.352, 21.346], [3.283, 3.244, 21.345]]}, "structure_relaxed_in_r2scan": {"lattice_angstrom": [[8.638, 0.0, 0.0], [0.0, 12.216, 0.0], [-2.179, -3.418, 38.861]], "species": ["In", "In", "In", "In", "Ni", "Ni", "Ni", "Ni", "In", "In", "In", "In", "In", "In", "In", "In", "Ni", "Ni", "Ni", "Ni", "In", "In", "In", "In", "In", "In", "In", "In", "As", "As", "As", "As", "As", "As", "As", "As", "In", "In", "In", "In", "In", "In", "In", "In", "As", "As", "As", "As", "In", "As", "In", "As", "In", "As", "In", "As", "In", "As", "In", "As", "In", "As", "In", "As", "In", "As", "In", "As", "In", "As", "In", "As", "In", "As", "In", "As", "In", "As", "In", "As", "In", "As", "In", "As", "In", "As", "In", "As", "In", "As", "In", "As", "In", "As", "In", "As", "As", "As", "As", "As", "In", "In", "In", "In", "In", "In", "In", "In", "As", "As", "As", "As", "As", "As", "As", "As", "In", "In", "In", "In", "Ni", "Ni", "In", "In", "In", "In", "In", "In", "In", "In", "Ni", "Ni", "Ni", "Ni", "In", "In", "In", "In", "Ni", "Ni", "Ni", "Ni", "In", "In", "In", "In", "In", "In", "In", "In", "Ni", "Ni", "Ni", "Ni", "In", "In", "In", "In", "Ni", "Ni", "Ni", "Ni", "In", "In", "In", "In", "In", "In", "In", "In", "Ni", "Ni", "Ni", "Ni"], "cartesian_positions_angstrom": [[3.369, 5.354, -16.905], [5.286, 11.462, -16.906], [7.688, 5.358, -16.903], [0.967, 11.467, -16.903], [3.095, 10.189, -16.174], [5.56, 4.081, -16.173], [7.414, 10.191, -16.183], [1.241, 4.082, -16.182], [0.907, 8.664, -15.813], [5.233, 8.662, -15.808], [7.747, 2.555, -15.812], [3.422, 2.554, -15.808], [1.501, 6.174, -14.621], [5.822, 6.176, -14.619], [7.153, 0.065, -14.621], [2.833, 0.068, -14.619], [3.648, 4.683, -14.364], [7.965, 4.68, -14.363], [5.007, 10.791, -14.363], [0.69, 10.788, -14.363], [2.903, 9.399, -13.597], [5.753, 3.292, -13.597], [7.222, 9.397, -13.599], [1.433, 3.291, -13.599], [0.323, 11.97, -12.078], [4.64, 11.97, -12.078], [8.331, 5.86, -12.078], [4.014, 5.86, -12.077], [2.036, 7.6, -11.83], [6.355, 7.603, -11.828], [2.3, 1.496, -11.828], [6.619, 1.493, -11.83], [4.266, 10.685, -9.751], [8.585, 10.686, -9.752], [0.064, 4.578, -9.75], [4.384, 4.577, -9.749], [6.42, 9.146, -9.668], [2.102, 9.146, -9.669], [6.548, 3.038, -9.667], [2.229, 3.038, -9.666], [8.631, 12.2, -7.581], [4.312, 12.2, -7.58], [4.333, 6.093, -7.58], [8.651, 6.093, -7.58], [6.488, 7.614, -7.529], [2.169, 7.614, -7.529], [2.156, 1.505, -7.528], [6.475, 1.505, -7.529], [2.16, 3.054, -5.399], [0.0, 10.689, -5.399], [2.16, 9.162, -5.399], [0.0, 4.581, -5.399], [6.478, 3.054, -5.399], [4.319, 10.689, -5.399], [6.478, 9.162, -5.399], [4.319, 4.581, -5.399], [4.319, 6.108, -3.239], [2.16, 1.527, -3.239], [4.319, 12.216, -3.239], [2.16, 7.635, -3.239], [0.0, 6.108, -3.239], [6.478, 1.527, -3.239], [0.0, 12.216, -3.239], [6.478, 7.635, -3.239], [6.478, 9.162, -1.08], [4.319, 4.581, -1.08], [6.478, 3.054, -1.08], [4.319, 10.689, -1.08], [2.16, 9.162, -1.08], [0.0, 4.581, -1.08], [2.16, 3.054, -1.08], [0.0, 10.689, -1.08], [0.0, 0.0, 1.08], [6.478, 7.635, 1.08], [0.0, 6.108, 1.08], [6.478, 1.527, 1.08], [4.319, 0.0, 1.08], [2.16, 7.635, 1.08], [4.319, 6.108, 1.08], [2.16, 1.527, 1.08], [2.16, 3.054, 3.239], [0.0, 10.689, 3.239], [2.16, 9.162, 3.239], [0.0, 4.581, 3.239], [6.478, 3.054, 3.239], [4.319, 10.689, 3.239], [6.478, 9.162, 3.239], [4.319, 4.581, 3.239], [4.319, 6.108, 5.399], [2.16, 1.527, 5.399], [4.319, 0.0, 5.399], [2.16, 7.635, 5.399], [0.0, 6.108, 5.399], [6.478, 1.527, 5.399], [0.0, 0.0, 5.399], [6.478, 7.635, 5.399], [8.563, 4.548, 7.51], [4.388, 10.657, 7.512], [4.253, 4.55, 7.522], [0.059, 10.658, 7.524], [2.254, 9.156, 7.569], [2.058, 3.047, 7.57], [6.572, 9.133, 7.596], [6.378, 3.025, 7.596], [0.276, 6.138, 9.56], [4.037, 0.032, 9.562], [4.612, 6.127, 9.585], [8.339, 12.236, 9.587], [2.449, 7.652, 9.734], [1.864, 1.546, 9.738], [6.746, 7.65, 9.79], [6.204, 1.545, 9.792], [5.124, 4.838, 11.852], [7.813, 10.947, 11.852], [0.783, 4.897, 11.862], [3.517, 11.005, 11.862], [7.538, 8.347, 12.321], [5.402, 2.239, 12.322], [2.783, 8.453, 12.317], [1.51, 2.345, 12.322], [3.391, 0.756, 13.215], [0.908, 6.864, 13.216], [7.251, 5.395, 13.367], [5.686, 11.502, 13.368], [3.127, 5.47, 13.388], [1.172, 11.577, 13.389], [5.312, 8.832, 14.39], [7.623, 2.727, 14.394], [3.301, 2.845, 14.699], [0.997, 8.952, 14.7], [5.429, 1.313, 14.911], [7.506, 7.42, 14.913], [1.142, 1.364, 14.921], [3.155, 7.472, 14.922], [5.33, 6.266, 15.691], [7.605, 0.158, 15.691], [1.026, 6.184, 15.718], [3.271, 0.078, 15.719], [7.485, 4.893, 16.078], [5.45, 11.002, 16.077], [1.074, 11.016, 16.163], [3.223, 4.907, 16.164], [0.997, 3.339, 16.561], [3.301, 9.447, 16.56], [5.471, 3.324, 16.57], [7.463, 9.433, 16.569], [1.112, 0.779, 17.816], [3.185, 6.888, 17.816], [5.418, 0.762, 17.797], [7.517, 6.87, 17.796], [3.23, 11.417, 18.2], [5.375, 5.315, 18.185], [7.561, 11.422, 18.185], [1.068, 5.309, 18.2], [5.393, 10.159, 18.767], [7.542, 4.051, 18.766], [1.065, 10.123, 18.732], [3.232, 4.015, 18.733], [1.076, 2.792, 19.415], [3.221, 8.9, 19.415], [5.401, 2.78, 19.416], [7.534, 8.888, 19.415], [3.278, 1.234, 19.801], [5.348, 7.346, 19.792], [7.587, 1.238, 19.792], [1.019, 7.342, 19.801], [3.26, 10.905, 20.986], [5.345, 4.797, 20.979], [7.59, 10.905, 20.979], [1.037, 4.797, 20.986], [5.331, 9.359, 21.355], [7.604, 3.251, 21.354], [1.016, 9.359, 21.347], [3.282, 3.251, 21.347]]}}], "notes_on_the_results": {"notes": ["at electron barriers under 0.11 eV the Fermi level is inside r²SCAN's own conduction band, whose electrons may hold the barrier up"]}, "run_times": ["structure search with the learned potential PET-MAD, 2 runs (174 to 198 atoms): 641 to 807 s each on 16 vCPUs (Intel Xeon).", "r²SCAN relaxation in our DFT code (174 atoms): 175 s on 60 vCPUs (AMD EPYC).", "r²SCAN single point in our DFT code (174 atoms): 439 s on 60 vCPUs (AMD EPYC)."]}